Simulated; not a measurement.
{"formula": "C6H5N3OS", "space_group": "P2_1", "property": "Bader charges", "method": {"name": "r²SCAN+rVV10, with Bader's analysis of the density", "program": "our DFT code", "known_error": "In our tests on over 100 crystals, our DFT code's and VASP's mean charges of an element differed by 0.01 e in the median, and by about 0.3 e at most, in perchlorates, where our DFT code's match a calculation with all the electrons."}, "notes": ["Sites are numbered by element in the order of the structure's list, and are given only where an element's atoms differ by 0.05 e or more.", "A Bader charge is not an oxidation state: in a salt it's usually smaller, and in an alloy it also counts how the atoms share the space.", "Our own script averages the atoms' charges, and gives any maximum of the density on a bond between two like atoms of a non-metal or metalloid to those atoms.", "The remaining notes are on the crystal's structure and ground state.", "In a crystal of molecules, the gap in r²SCAN+rVV10 was typically 35 to 45% narrower than by G₀W₀ in our tests."], "structure": {"cell": {"a": 7.762, "b": 3.676, "c": 11.362, "beta": 97.47}, "sites": [["C", "2a", 0.0006, 0, 0.3428], ["C", "2a", 0.181, 0.13, 0.3609], ["C", "2a", 0.204, 0.9296, 0.1514], ["C", "2a", 0.2721, 0.0797, 0.2607], ["C", "2a", 0.4324, 0.8435, 0.6641], ["C", "2a", 0.4627, 0.0837, 0.1347], ["H", "2a", 0.0706, 0.5248, 0.5809], ["H", "2a", 0.3294, 0.9609, 0.7085], ["H", "2a", 0.3788, 0.6406, 0.5997], ["H", "2a", 0.417, 0.6372, 0.901], ["H", "2a", 0.4949, 0.0531, 0.6174], ["O", "2a", 0.2417, 0.2752, 0.4559], ["N", "2a", 0.0854, 0.3584, 0.7516], ["N", "2a", 0.3231, 0.9328, 0.0738], ["N", "2a", 0.4394, 0.1775, 0.2465], ["S", "2a", -0.0077, 0.7845, 0.1234]], "relaxed_in": "r²SCAN+rVV10", "starting_structure": "a measured one from the Crystallography Open Database"}, "values": {"mean_charges_e": {"C": 0.61, "H": 0.12, "O": -1.2, "N": -1.31, "S": 0.87}, "charges_of_unlike_sites_e": {"C1": 0.61, "C2": 1.02, "C3": 0.28, "C4": 0.39, "C5": 0.3, "C6": 1.07, "H1": 0.14, "H2": 0.08, "H3": 0.1, "H4": 0.17, "H5": 0.08, "N1": -1.37, "N2": -1.22, "N3": -1.33}, "mean_basin_volumes_Å3": {"C": 8.3, "H": 5.7, "O": 17.6, "N": 14.6, "S": 20.6}}, "ground_state": {"method": "r²SCAN+rVV10", "program": "our DFT code", "energy_above_hull_meV_per_atom": 270, "magnetic_order": "none"}, "notes_on_the_results": {"notes": ["The remaining notes are on the crystal's structure and ground state.", "Its volume ends 8% smaller than in the measured structure from which it began. The calculation leaves out thermal and zero-point expansion."]}, "run_times": {"this_property": ["Our DFT code, r²SCAN+rVV10 single point with Bader charges (32 atoms, 120 k-points): 25 s on 16 vCPUs (Intel Xeon)."]}}